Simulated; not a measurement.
{"material": "amorphous Ta₈₈Sc₁₂ oxide", "nominal_atomic_percent": {"O": 70.41, "Sc": 3.55, "Ta": 26.04}, "how_its_cells_were_made": "The learned potential PET-MAD-S 1.6 cooled 6 melts of about 101 atoms (starting temperature 4100 to 4400 K) at 90 to 97 K/ps, with its pressure corrected to DFT's, to 45% of their starting temperature, and then to 300 K in a few ps. VASP, in r²SCAN+rVV10 without spin, then relaxed each glass's atoms and volume at 0 K. Springs kept the hot anions from pairing. So fast a quench leaves more disorder than a real glass has, and the composition may really crystallise or unmix.", "cell": "Number 4 of 6. One cell's values scatter about the glass's.", "atoms_in_the_cell": {"O": 72, "Sc": 3, "Ta": 27}, "structure": {"method": "A learned potential's quench, last relaxed in r²SCAN+rVV10 by our DFT code.", "cubic_cell_side_angstrom": 11.117, "positions_angstrom": {"O": [[2.92, 2.99, 8.98], [4.01, 6.44, 5.59], [5.8, 4.5, 2.02], [2.84, 5.49, 8.33], [4.37, 10.85, 4.07], [4.57, 0.64, 10.32], [7.68, 3.3, 10.06], [8.45, 4.9, 1.29], [0.56, 4.17, 2.13], [6.78, 0.68, 0.21], [9.92, 9.59, 10.2], [8.99, 10.87, 1.93], [6.16, 9.54, 9.84], [7.85, 7.44, 2.14], [7.31, 0.67, 8.78], [7.19, 6.28, 10.69], [8.57, 5.5, 8.17], [9.42, 8.61, 3.92], [1.09, 9.36, 3.46], [5.54, 2.48, 8.3], [0.93, 1.46, 9.55], [1.85, 0.8, 3.35], [10.82, 8.75, 6.52], [5.31, 10.11, 6.97], [2.81, 10.35, 8.95], [0.69, 8.73, 9.02], [10.31, 1.05, 5.22], [6.15, 5.17, 6.6], [5.05, 6.83, 0.88], [7.59, 3.18, 6.2], [3.1, 5.2, 0.22], [7.96, 6.62, 5.37], [1.2, 7.45, 1.43], [3.84, 8.78, 10.84], [0.45, 4.0, 8.5], [11.0, 1.69, 1.56], [3.14, 6.07, 2.7], [1.03, 10.53, 0.33], [5.9, 6.82, 3.49], [0.9, 2.93, 4.21], [5.06, 3.17, 10.9], [1.36, 4.8, 5.8], [3.23, 8.72, 4.66], [2.04, 7.32, 10.31], [10.1, 0.05, 7.75], [10.35, 8.86, 1.33], [1.64, 2.13, 6.65], [5.28, 1.64, 5.6], [3.23, 3.28, 3.06], [7.19, 0.56, 4.03], [6.19, 10.06, 1.79], [8.28, 8.9, 7.99], [1.63, 10.58, 5.68], [5.53, 1.7, 2.27], [6.51, 9.15, 4.63], [3.92, 4.01, 6.63], [9.47, 2.6, 7.96], [7.52, 11.02, 6.43], [0.89, 7.09, 4.56], [2.26, 8.04, 7.13], [10.37, 6.15, 3.08], [9.59, 1.09, 10.48], [3.5, 10.8, 1.39], [8.23, 2.25, 1.81], [10.23, 6.69, 10.47], [4.48, 7.71, 8.25], [10.21, 3.75, 10.88], [9.95, 4.91, 5.73], [9.67, 3.71, 3.59], [3.64, 8.47, 2.32], [2.75, 2.32, 0.8], [5.25, 5.15, 8.99]], "Sc": [[8.74, 5.2, 10.22], [8.89, 1.36, 6.58], [2.47, 0.66, 10.48]], "Ta": [[1.54, 2.56, 2.3], [4.09, 7.14, 3.84], [7.67, 7.85, 4.0], [5.61, 3.15, 6.61], [0.06, 4.82, 4.3], [7.31, 0.56, 2.16], [9.62, 3.46, 1.74], [6.48, 1.97, 9.96], [4.56, 3.12, 1.76], [10.12, 9.44, 8.16], [10.95, 7.94, 2.94], [2.93, 10.19, 3.1], [1.9, 3.9, 7.37], [6.76, 6.09, 1.34], [6.8, 10.09, 8.15], [0.17, 8.07, 10.86], [2.8, 8.57, 8.94], [0.99, 1.18, 5.18], [4.48, 6.04, 7.4], [3.85, 4.31, 9.87], [3.18, 7.11, 0.87], [5.9, 10.92, 5.27], [5.13, 10.25, 0.21], [1.41, 8.64, 5.62], [10.55, 2.5, 9.46], [10.31, 10.96, 0.54], [8.21, 5.05, 6.48]]}}, "density": {"method": "The volume that VASP's r²SCAN+rVV10 gave after the learned potential's quench.", "known_error": "It was 4% from the measured density (root mean square) in 45 oxide glasses and dense films.", "g_per_cm3": 7.46}, "thermal_conductivity": {"method": "Calculated by the harmonic theory of Allen and Feldman, in r²SCAN+rVV10 without spin, by our plane-wave PAW DFT code. That relaxed the cell's atoms again at its volume, to 0.003 eV/Å, and found its force constants by perturbation theory, at 500 eV and Γ. They were interpolated to 4×4×4 wavevectors, with the long-ranged forces of the Born charges. A mode's diffusivity sums its couplings to the others by the heat flux, and we gave that sum's delta function a Gaussian's standard deviation of 1.1 meV, which is four spacings of the lower half of the modes. The modes have Bose–Einstein statistics, and the structure is frozen at every temperature. Anharmonicity, the long free paths of sound waves, any electrons' heat and a film's interfaces are left out.", "known_error": "It usually reads low, and it failed its check on films. For about 55 bulk oxide glasses at room temperature, it gave a median 0.8 of the measured value, and 0.65 to 1.1 for eight in ten. About a quarter of those were measured as diffusivities, which we multiplied by our own heat capacities. For 19 oxide and nitride films the median was 0.8 too, but that range was 0.5 to 1.6, and it predicted the changes between one laboratory's films no better than assuming none. In–Zn and In–Ga–Zn oxides read 0.45 to 0.75, and no oxide of Hf or Zr could be checked. Other temperatures are nearly unchecked, and the cold values can be much lower still, as Si₃N₄'s was at 100 K.", "at_300_k_w_per_m_k": 0.699, "along_x_y_and_z_at_300_k_w_per_m_k": [0.702, 0.671, 0.724], "by_temperature_w_per_m_k": {"100 K": 0.363, "150 K": 0.49, "200 K": 0.582, "250 K": 0.649, "300 K": 0.699, "400 K": 0.764, "500 K": 0.803, "600 K": 0.827}}, "dielectric_response": {"method": "Perturbation theory in r²SCAN+rVV10 by our DFT code, on a shifted 2×2×2 mesh, with the ions' part from the harmonic modes at Γ. One soft mode can dominate that part in a cell.", "known_error": "These weren't themselves checked against measurements. In 356 oxide cells both constants were a median 2% above those of a method in VASP, whose static constant erred by about 25% against measured oxides. That one was 1.6 to 1.8 times too high for five of nine films with much La or Zr, and only 0.4 to 0.6 of the four highest measured constants, those of Nb₂O₅, SrTa₂O₆, LaLuO₃ and a bismuth borate.", "electronic_dielectric_constant": 4.3, "static_dielectric_constant": 18.6, "mean_born_charges_e": {"O": -2.44, "Sc": 4.34, "Ta": 6.01}}, "run_times": ["r²SCAN+rVV10 relaxation, perturbation theory with a field and Allen–Feldman sums in our DFT code (102 atoms): 611 s on 16 vCPUs (AMD EPYC)."]}